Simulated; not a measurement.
{"material": "amorphous LaPO₄ on Ge", "family": "amorphous insulators on silicon, germanium and other cubic channels", "design": {"channel": "Ge", "host": "La", "guest": "P", "share": 0.5, "nitrogen": 0}, "what": "one cell of amorphous LaPO₄", "formula": "La17O68P17", "method": "Quenched from the melt with the learned potential PET-MAD, which also gave the vibrations, and relaxed with its cell in r²SCAN (our DFT code). The gap with vibrations is from one snapshot, so its difference from the gap at rest is noisy. A gap is at Γ. It passes over one filled level for every 20 anions, and up to as many empty ones that are spread over fewer than ten atoms. The optical permittivity is from r²SCAN in VASP.", "check_against_measurements": {"summary": "This method failed its check, against internal photoemission from one group on 12 channels and photoemission from seven groups on silicon. Between channels, a change in the insulator's conduction edge over the channel's valence edge was 0.68 eV off (root mean square), where 0.5 was allowed and predicting no change gives 0.70. A change of insulator was 0.69 eV off for electrons, against 0.64, and 0.87 for holes, against 0.92. Without silica, both were about twice as far off as predicting no change. Against internal photoemission, the conduction edges of insulators other than silica lay 0.5 eV too low on silicon, on average, and 0.5 eV too high on germanium. Barriers for holes were 0.7 eV too high on average, and Al₂O₃'s and HfO₂'s on silicon 0.9 to 2.3 eV too high. Nine of the alloy channels weren't compared, SiGe among them. The channel's gap, which the barrier for electrons subtracts, is unchecked, as are the density, the permittivity and the bonds.", "properties": {}}, "caveats": ["By our own rule, a cell is partly crystallised if its cations' strongest Bragg peak is over half a perfect crystal's. Glassy ones have 0.15 to 0.4 of it, and some lie between.", "The hybrid's gaps of these glasses can miss those of real films by about 2 eV either way. Silica's is 9.9 eV against a measured 8.9 (Afanas'ev and Stesmans, 2000)."], "quench_ps": 13.8, "partly_crystallised": false, "density_g_cm3": 4.116, "optical_permittivity_zz": 2.894, "gap_ev": {"r2scan": 4.622, "hse06": 6.296, "dielectric_dependent_pbe0": 7.93, "dielectric_dependent_pbe0_with_vibrations": 7.427}, "cations": {"La": {"anions_around": 7.412, "median_bond_angstrom": 2.534}, "P": {"anions_around": 4.0, "median_bond_angstrom": 1.536}}, "largest_force_left_ev_angstrom": 0.024, "structure_from_learned_potential": {"lattice_angstrom": [[11.69, 0.0, 0.0], [0.0, 11.69, 0.0], [0.0, 0.0, 11.69]], "sites_fractional": [["La", 0.6885, 0.1867, 0.9552], ["O", 0.217, 0.245, 0.2175], ["P", 0.9661, 0.802, 0.0451], ["O", 0.5337, 0.6429, 0.3796], ["P", 0.2073, 0.6962, 0.5067], ["O", 0.9489, 0.7319, 0.3798], ["O", 0.5911, 0.3767, 0.9867], ["P", 0.3482, 0.7417, 0.7093], ["O", 0.629, 0.8201, 0.7133], ["O", 0.7426, 0.6693, 0.4022], ["O", 0.8696, 0.9116, 0.778], ["La", 0.432, 0.5145, 0.8999], ["O", 0.1817, 0.088, 0.5172], ["O", 0.5525, 0.8664, 0.4469], ["O", 0.6323, 0.7539, 0.2323], ["P", 0.9165, 0.1326, 0.1953], ["P", 0.5196, 0.9366, 0.0194], ["P", 0.5048, 0.271, 0.7054], ["La", 0.3347, 0.1995, 0.4463], ["La", 0.5372, 0.9922, 0.7039], ["O", 0.2722, 0.4045, 0.9081], ["O", 0.8733, 0.4466, 0.6783], ["O", 0.1131, 0.7599, 0.5683], ["O", 0.2547, 0.7794, 0.4158], ["O", 0.4335, 0.9031, 0.1136], ["O", 0.7454, 0.4192, 0.8497], ["O", 0.0561, 0.0374, 0.6839], ["O", 0.1627, 0.573, 0.124], ["O", 0.1651, 0.2775, 0.7633], ["La", 0.8048, 0.0945, 0.4566], ["O", 0.1311, 0.9562, 0.874], ["P", 0.6146, 0.3489, 0.4952], ["P", 0.8398, 0.7663, 0.441], ["La", 0.2505, 0.878, 0.9945], ["O", 0.4304, 0.0152, 0.3618], ["O", 0.1233, 0.4879, 0.7745], ["O", 0.2102, 0.3389, 0.4607], ["La", 0.1494, 0.4409, 0.2994], ["La", 0.7318, 0.7646, 0.862], ["O", 0.5582, 0.1948, 0.7995], ["La", 0.0526, 0.8327, 0.7437], ["O", 0.6381, 0.4747, 0.5104], ["O", 0.2504, 0.7578, 0.7929], ["La", 0.0644, 0.3897, 0.5865], ["O", 0.6406, 0.5806, 0.9564], ["O", 0.4419, 0.6612, 0.7539], ["O", 0.7869, 0.4423, 0.0557], ["O", 0.9875, 0.1901, 0.5492], ["P", 0.8047, 0.0247, 0.7749], ["P", 0.5508, 0.9937, 0.4097], ["O", 0.1756, 0.5822, 0.4586], ["O", 0.9169, 0.0141, 0.2519], ["O", 0.8331, 0.7548, 0.5687], ["O", 0.9869, 0.4399, 0.4203], ["O", 0.2408, 0.7686, 0.1766], ["P", 0.6906, 0.4616, 0.9723], ["O", 0.3523, 0.5948, 0.2225], ["O", 0.3277, 0.662, 0.0154], ["O", 0.8646, 0.1249, 0.8372], ["P", 0.1596, 0.3838, 0.8439], ["La", 0.8371, 0.4232, 0.3091], ["O", 0.1811, 0.037, 0.2503], ["O", 0.6116, 0.8422, 0.011], ["O", 0.6944, 0.0057, 0.8478], ["O", 0.8259, 0.1315, 0.1013], ["O", 0.0295, 0.7479, 0.942], ["O", 0.0669, 0.3504, 0.9343], ["O", 0.7964, 0.8795, 0.392], ["P", 0.6428, 0.647, 0.3075], ["O", 0.8746, 0.5912, 0.845], ["La", 0.9884, 0.5264, 0.021], ["La", 0.4193, 0.7957, 0.2946], ["O", 0.587, 0.0447, 0.058], ["La", 0.6032, 0.678, 0.5801], ["O", 0.892, 0.2181, 0.289], ["La", 0.0801, 0.8764, 0.3223], ["O", 0.503, 0.3184, 0.4371], ["O", 0.216, 0.1015, 0.0471], ["O", 0.582, 0.0685, 0.5128], ["P", 0.1737, 0.1352, 0.1656], ["O", 0.9136, 0.7052, 0.1167], ["O", 0.8636, 0.8775, 0.0074], ["P", 0.2714, 0.6446, 0.1339], ["O", 0.4654, 0.386, 0.7483], ["O", 0.6116, 0.2924, 0.6226], ["O", 0.9944, 0.9899, 0.4825], ["O", 0.035, 0.1554, 0.1333], ["O", 0.3933, 0.8534, 0.6629], ["O", 0.7667, 0.0558, 0.6547], ["O", 0.4173, 0.197, 0.6438], ["La", 0.0708, 0.1351, 0.8781], ["O", 0.6757, 0.5409, 0.2461], ["O", 0.7185, 0.2881, 0.4399], ["La", 0.7419, 0.9143, 0.1751], ["O", 0.3072, 0.67, 0.5979], ["O", 0.4512, 0.9514, 0.9086], ["O", 0.7074, 0.5869, 0.7231], ["P", 0.059, 0.0788, 0.5586], ["O", 0.9866, 0.4343, 0.1868], ["O", 0.0522, 0.8749, 0.1125], ["P", 0.807, 0.5123, 0.7641], ["O", 0.6421, 0.023, 0.3176]]}, "structure_after_r2scan": {"lattice_angstrom": [[11.707, 0.064, 0.099], [0.064, 11.474, -0.144], [0.099, -0.144, 11.944]], "sites_fractional": [["La", 0.6883, 0.1905, 0.9598], ["O", 0.2115, 0.246, 0.2209], ["P", 0.9714, 0.818, 0.0459], ["O", 0.5309, 0.6404, 0.378], ["P", 0.2049, 0.6947, 0.5054], ["O", 0.9585, 0.6975, 0.3882], ["O", 0.5873, 0.3822, 0.9851], ["P", 0.3518, 0.7428, 0.7001], ["O", 0.6282, 0.8238, 0.7089], ["O", 0.7482, 0.65, 0.3706], ["O", 0.8722, 0.9057, 0.778], ["La", 0.4248, 0.529, 0.8924], ["O", 0.1886, 0.0817, 0.5241], ["O", 0.5606, 0.8575, 0.4429], ["O", 0.623, 0.7421, 0.2229], ["P", 0.9113, 0.1386, 0.1961], ["P", 0.5192, 0.941, 0.0269], ["P", 0.5094, 0.2767, 0.7089], ["La", 0.3372, 0.1979, 0.4563], ["La", 0.536, 0.9978, 0.7115], ["O", 0.2683, 0.4148, 0.904], ["O", 0.8782, 0.4401, 0.6863], ["O", 0.1117, 0.745, 0.5812], ["O", 0.2346, 0.781, 0.4126], ["O", 0.4346, 0.907, 0.1213], ["O", 0.7376, 0.4215, 0.8456], ["O", 0.056, 0.0233, 0.6794], ["O", 0.1654, 0.5675, 0.1328], ["O", 0.1638, 0.2786, 0.7666], ["La", 0.8147, 0.0878, 0.4622], ["O", 0.1451, 0.9564, 0.8674], ["P", 0.6197, 0.3443, 0.5006], ["P", 0.8417, 0.7438, 0.4217], ["La", 0.2544, 0.889, 0.0011], ["O", 0.4405, 0.0146, 0.3726], ["O", 0.123, 0.4929, 0.7692], ["O", 0.2074, 0.3331, 0.4604], ["La", 0.1377, 0.4364, 0.3055], ["La", 0.7251, 0.7674, 0.8567], ["O", 0.5632, 0.204, 0.8017], ["La", 0.0608, 0.822, 0.7533], ["O", 0.6528, 0.4715, 0.5036], ["O", 0.2551, 0.7411, 0.7858], ["La", 0.0642, 0.3863, 0.5898], ["O", 0.6318, 0.5893, 0.95], ["O", 0.4497, 0.6618, 0.7353], ["O", 0.7824, 0.4557, 0.0448], ["O", 0.9918, 0.1817, 0.5532], ["P", 0.8097, 0.0237, 0.7761], ["P", 0.5607, 0.9886, 0.4167], ["O", 0.1838, 0.5742, 0.4607], ["O", 0.9093, 0.0155, 0.244], ["O", 0.8087, 0.7477, 0.544], ["O", 0.9825, 0.4299, 0.4285], ["O", 0.2257, 0.7753, 0.1768], ["P", 0.6839, 0.4689, 0.9666], ["O", 0.3583, 0.612, 0.2139], ["O", 0.3147, 0.6691, 0.0144], ["O", 0.8701, 0.123, 0.8419], ["P", 0.157, 0.392, 0.842], ["La", 0.8267, 0.4267, 0.3266], ["O", 0.1729, 0.0328, 0.2452], ["O", 0.6096, 0.843, 0.0118], ["O", 0.6972, 0.0079, 0.8474], ["O", 0.8229, 0.1459, 0.1044], ["O", 0.0298, 0.7414, 0.9534], ["O", 0.0634, 0.3631, 0.932], ["O", 0.8214, 0.859, 0.3626], ["P", 0.6316, 0.6341, 0.2952], ["O", 0.8723, 0.5915, 0.8507], ["La", 0.9822, 0.5313, 0.0341], ["La", 0.4108, 0.7998, 0.3018], ["O", 0.5878, 0.0497, 0.0646], ["La", 0.6122, 0.6773, 0.5722], ["O", 0.8903, 0.2209, 0.295], ["La", 0.0572, 0.8649, 0.3004], ["O", 0.5064, 0.3174, 0.4489], ["O", 0.2128, 0.1059, 0.0492], ["O", 0.5921, 0.0592, 0.5216], ["P", 0.1674, 0.1354, 0.1676], ["O", 0.9397, 0.7438, 0.1486], ["O", 0.8567, 0.8693, 0.0061], ["P", 0.2663, 0.6504, 0.1342], ["O", 0.4642, 0.3943, 0.7475], ["O", 0.6166, 0.2994, 0.6276], ["O", 0.0033, 0.9818, 0.4758], ["O", 0.0309, 0.162, 0.1371], ["O", 0.3883, 0.8645, 0.6714], ["O", 0.777, 0.057, 0.6589], ["O", 0.425, 0.1978, 0.6488], ["La", 0.075, 0.1356, 0.8777], ["O", 0.6542, 0.5198, 0.2377], ["O", 0.7205, 0.2751, 0.4456], ["La", 0.738, 0.9058, 0.1748], ["O", 0.3181, 0.6825, 0.5814], ["O", 0.4506, 0.9582, 0.9201], ["O", 0.7154, 0.5904, 0.7196], ["P", 0.0645, 0.0677, 0.5589], ["O", 0.9709, 0.4489, 0.1977], ["O", 0.0538, 0.9119, 0.0854], ["P", 0.8083, 0.5118, 0.7674], ["O", 0.6527, 0.0181, 0.3273]]}, "run_times": ["r²SCAN and HSE06 on the channel's crystal in our DFT code (8 atoms): 44 s on 16 vCPUs (Intel Xeon).", "melt, quench and vibrations of the glass with PET-MAD, 6 runs (102 atoms): 2,076 to 2,611 s each on 4 vCPUs (AMD EPYC).", "r²SCAN relaxation of the glass in our DFT code, 6 runs (102 atoms): 250 to 768 s each on 16 vCPUs (AMD EPYC, Intel Xeon).", "levels of the glass in our DFT code, once with HSE06 and twice with dielectric-dependent PBE0, 6 runs (102 atoms): 249 to 305 s each on 16 vCPUs (AMD EPYC).", "melt and quench of the insulator on the channel with PET-MAD, 10 runs (230 atoms): 786 to 1,246 s each on 16 vCPUs (AMD EPYC, Intel Xeon).", "r²SCAN relaxation of the stack in our DFT code, 10 runs (230 atoms): 304 to 560 s each on 16 vCPUs (AMD EPYC, Intel Xeon)."]}